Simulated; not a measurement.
{"formula": "W2CuP3", "space_group": "C2/m", "property": "Bader charges", "method": {"name": "r²SCAN, with Bader's analysis of the density", "program": "our DFT code", "known_error": "In our tests on over 100 crystals, our DFT code's and VASP's mean charges of an element differed by 0.01 e in the median, and by about 0.3 e at most, in perchlorates, where our DFT code's match a calculation with all the electrons."}, "notes": ["Sites are numbered by element in the order of the structure's list, and are given only where an element's atoms differ by 0.05 e or more.", "A Bader charge is not an oxidation state: in a salt it's usually smaller, and in an alloy it also counts how the atoms share the space.", "Our own script averages the atoms' charges, and gives any maximum of the density on a bond between two like atoms of a non-metal or metalloid to those atoms.", "Electrons between the atoms, as in an electride, count as an atom's unless the density has a maximum there.", "The values leave out spin–orbit coupling."], "structure": {"cell": {"a": 12.714, "b": 3.305, "c": 8.55, "beta": 105.71}, "sites": [["W", "4i", 0.1723, 0, 0.8745], ["W", "4i", 0.3249, 0, 0.6314], ["Cu", "2a", 0, 0, 0], ["Cu", "2d", 0, 0.5, 0.5], ["P", "4i", 0.0201, 0, 0.3072], ["P", "4i", 0.3119, 0, 0.3412], ["P", "4i", 0.3693, 0, 0.9368]], "relaxed_in": "r²SCAN", "starting_structure": "a calculated one from the Alexandria database"}, "values": {"mean_charges_e": {"W": 1.02, "Cu": 0.31, "P": -0.79}, "charges_of_unlike_sites_e": {"P1": -0.67, "P2": -0.9, "P3": -0.79}, "mean_basin_volumes_Å3": {"W": 13.9, "Cu": 10.2, "P": 16.2}}, "ground_state": {"method": "r²SCAN", "program": "our DFT code", "energy_above_hull_meV_per_atom": 63, "magnetic_order": "none"}, "run_times": {"this_property": ["Our DFT code, r²SCAN single point with Bader charges (12 atoms, 540 k-points): 19 s on 16 vCPUs (AMD EPYC)."]}}